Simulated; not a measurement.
{"material": "Fm-3m VN(100) on Fm-3m TaN(100)", "family": "joints between two conductors", "design": {"substrate": "TaN Fm-3m", "film": "VN", "fit": 1}, "method": "One abrupt interface between two stoichiometric slabs in vacuum, at 0 K, with the film strained to the substrate. Indices are on the axes of each space group's standard setting. Each crystal was relaxed beforehand in r²SCAN+rVV10 in VASP. The learned potential PET-MAD ranked its faces and endings, and with D3 chose the arrangement, and but for magnetic metals and some other magnets set the film's thinning and inner displacements and each slab's far face, which DFT holds as they are. r²SCAN+rVV10 in our DFT code (PAW, 480 eV, dipole correction) relaxed up to 6 Å on each side of the interface, and the same atoms of each slab alone, for up to three pairs of endings. The values are those of the pair with the highest work of separation less the cost of its two cuts, which is the potential's less what the bare slabs gain in DFT.", "check_against_measurements": {"summary": "The works were compared with published values for 30 pairs. The 6 pairs of solid elements, whose values rest on estimated surface energies, were 0.27 J/m² off (root mean square), but the 24 of a metal on a carbide, nitride or boride, mostly measured as liquid drops and then raised by 28% (the median by which the solid metals' calculated surface energies exceed their liquids' measured surface tensions), were 1.3 J/m² too high on average, and their differences hardly beat predicting none (1.15 against 1.26 J/m²). The work functions of 41 faces, nearly all of elements, were 0.31 eV off, and 0.11 eV too low on average. Works between other compounds, and the distance, are unchecked. About a fifth of the library was added after this comparison: most of its magnets, ordered alloys and semimetals, every crystal of over 24 atoms, and those with Pr, Nd or a noble gas.", "properties": {"work of separation": {"bar": "missed, with an error in a change of 1.18 J/m², against a bar of 0.45 and 1.44 for predicting no change", "least_change_taken_as_resolved": "1.45 J/m²"}, "contact potential": {"bar": "missed, with an error in a change of 0.41 eV, against a bar of 0.30 and 0.82 for predicting no change", "least_change_taken_as_resolved": "0.45 eV"}}}, "warnings": ["VN is taken to have no magnetic order, and so has no spin here, whether or not r²SCAN would give it a moment.", "Nothing tests how far the two crystals would react in time, or whether this interface could be grown. Other faces, endings or oxygen contents can give very different values."], "substrate": {"formula": "TaN", "space_group": "Fm-3m", "lattice_lengths_A": [4.389, 4.389, 4.389], "face": "(100)", "cells_in_the_ending": 1, "outer_planes_before_relaxing": "TaN, TaN at 2.2 Å", "on_the_relaxed_bare_face": "each element's outermost atom lies at a depth of 0.0 Å for N and 0.4 Å for Ta", "bare_work_function_eV": 3.04}, "film": {"formula": "VN", "space_group": "Fm-3m", "lattice_lengths_A": [4.099, 4.099, 4.099], "face": "(100)", "cells_in_the_ending": 1, "outer_planes_before_relaxing": "VN, VN at 2.0 Å", "on_the_relaxed_bare_face": "each element's outermost atom lies at a depth of 0.0 Å for N and 0.3 Å for V", "note": "The lattice lengths are the unstrained crystal's, and the bare levels the strained film's.", "bare_work_function_eV": 3.81}, "fit": "5 cells of VN(100) on 4 of TaN(100), with [031] along [011], in 38.5 Å² and 108 atoms; the film is strained by −4.2% and −4.2% in the plane and +2.8% along its normal", "values": {"work_of_separation_J_per_m2": 1.85, "shortest_distance_across_A": 2.02, "contact_potential_eV": 0.77}, "standard_errors": {}, "definitions": {"work_of_separation_J_per_m2": "The energy to part the interface into two relaxed slabs, with the film still strained.", "shortest_distance_across_A": "The shortest distance between an atom of the substrate and one of the film.", "contact_potential_eV": "The film's work function less the substrate's, on the bare faces that join."}, "search": ["the learned potential PET-MAD, with D3's dispersion, relaxed 32 placings, and has a work of separation of 1.73 J/m² for this one", "TaN ends, before relaxing and in one cell of its face, in TaN, TaN at 2.2 Å", "VN ends, before relaxing and in one cell of its face, in VN, VN at 2.0 Å"], "other_endings": [], "bonding": "shortest distance across 2.02 Å (N–Ta, the film's atom first); contacts within 1.17 times their covalent radii and 0.7 Å of both atoms' shortest: N–Ta 13.0 per nm² at 2.02–2.54 Å, V–Ta 2.6 per nm² at 2.64 Å", "structure": {"cell_A": [[6.206, 0.0, 0.0], [0.0, 6.206, 0.0], [0.0, 0.0, 38.4]], "symbols": "Ta N Ta N Ta N Ta N Ta N Ta N Ta N Ta N Ta N Ta N Ta N Ta N Ta N Ta N Ta N Ta N Ta N Ta N Ta N Ta N Ta N Ta N Ta N Ta N V N V N V N V N V N V N V N V N V N V N V N V N V N V N V N V N V N V N V N V N V N V N V N V N V N V N V N V N V N V N", "substrate_atoms": 48, "positions_from_the_learned_potential_A": [[1.27, 1.45, 7.24], [5.93, 6.11, 6.87], [5.97, 6.13, 9.16], [1.31, 1.48, 9.41], [1.26, 1.46, 11.63], [5.91, 6.11, 11.42], [5.92, 0.12, 13.73], [1.51, 1.45, 13.73], [1.23, 1.56, 15.89], [6.01, 6.07, 16.0], [6.0, 6.05, 18.33], [1.25, 1.56, 18.0], [1.27, 4.55, 7.24], [5.93, 3.0, 6.87], [5.97, 3.02, 9.16], [1.31, 4.58, 9.41], [1.26, 4.57, 11.63], [5.91, 3.01, 11.42], [6.14, 3.02, 13.68], [1.25, 4.81, 13.72], [1.37, 4.51, 15.86], [5.89, 3.11, 15.92], [5.83, 3.04, 18.51], [1.31, 4.53, 17.94], [4.38, 1.45, 7.24], [2.83, 6.11, 6.87], [2.87, 6.13, 9.16], [4.42, 1.48, 9.41], [4.36, 1.46, 11.63], [2.8, 6.11, 11.42], [3.03, 6.12, 13.73], [4.35, 1.71, 13.7], [4.47, 1.43, 15.83], [2.77, 0.0, 16.0], [3.01, 0.06, 18.29], [4.46, 1.55, 17.9], [4.38, 4.55, 7.24], [2.83, 3.0, 6.87], [2.87, 3.02, 9.16], [4.42, 4.58, 9.41], [4.36, 4.57, 11.63], [2.8, 3.01, 11.42], [2.81, 3.23, 13.69], [4.61, 4.54, 13.73], [4.32, 4.65, 15.87], [2.91, 2.98, 15.92], [2.72, 3.09, 18.6], [4.33, 4.57, 18.0], [5.76, 2.39, 31.23], [1.42, 1.77, 31.53], [0.17, 4.25, 29.44], [5.76, 2.39, 29.22], [5.76, 2.39, 27.16], [0.17, 4.26, 27.16], [0.04, 4.16, 25.2], [5.61, 2.35, 24.97], [5.61, 2.32, 22.74], [0.05, 4.18, 23.0], [0.04, 4.35, 20.95], [5.71, 2.39, 20.51], [0.79, 6.12, 31.23], [2.66, 5.5, 31.53], [1.41, 1.77, 29.44], [0.79, 6.11, 29.22], [0.79, 6.12, 27.16], [1.41, 1.77, 27.16], [1.23, 1.74, 25.21], [0.66, 6.07, 24.99], [0.68, 6.07, 22.9], [1.28, 1.74, 22.94], [1.34, 1.63, 20.94], [0.61, 6.07, 20.18], [3.28, 1.15, 31.23], [5.14, 0.53, 31.53], [3.89, 3.01, 29.44], [3.27, 1.15, 29.22], [3.27, 1.15, 27.16], [3.89, 3.01, 27.16], [3.73, 2.98, 25.19], [3.12, 1.1, 25.01], [3.15, 1.11, 22.93], [3.76, 2.99, 23.03], [3.83, 2.87, 20.99], [3.11, 1.14, 20.07], [4.52, 4.88, 31.23], [0.18, 4.26, 31.53], [5.13, 0.53, 29.44], [4.52, 4.87, 29.22], [4.51, 4.88, 27.16], [5.14, 0.53, 27.16], [5.0, 0.51, 25.2], [4.4, 4.84, 25.06], [4.44, 4.86, 22.87], [5.02, 0.49, 22.99], [4.92, 0.48, 20.91], [4.34, 4.81, 20.95], [2.04, 3.64, 31.23], [3.9, 3.02, 31.53], [2.65, 5.49, 29.44], [2.03, 3.63, 29.22], [2.03, 3.64, 27.16], [2.65, 5.5, 27.16], [2.5, 5.4, 25.2], [1.9, 3.57, 24.98], [1.89, 3.59, 22.73], [2.55, 5.43, 23.01], [2.46, 5.51, 20.95], [1.95, 3.56, 20.54]], "relaxed_positions_A": [[1.27, 1.45, 7.24], [5.93, 6.11, 6.87], [5.97, 6.13, 9.16], [1.31, 1.48, 9.41], [1.26, 1.46, 11.63], [5.91, 6.11, 11.42], [5.8, 0.01, 13.72], [1.45, 1.26, 13.72], [1.19, 1.53, 15.83], [5.96, 6.06, 16.0], [5.94, 6.0, 18.36], [1.22, 1.53, 17.97], [1.27, 4.55, 7.24], [5.93, 3.0, 6.87], [5.97, 3.02, 9.16], [1.31, 4.58, 9.41], [1.26, 4.57, 11.63], [5.91, 3.01, 11.42], [6.04, 2.89, 13.69], [1.08, 4.75, 13.7], [1.32, 4.51, 15.82], [5.87, 3.07, 15.96], [5.78, 3.02, 18.48], [1.27, 4.51, 17.93], [4.38, 1.45, 7.24], [2.83, 6.11, 6.87], [2.87, 6.13, 9.16], [4.42, 1.48, 9.41], [4.36, 1.46, 11.63], [2.8, 6.11, 11.42], [2.94, 6.0, 13.72], [4.19, 1.65, 13.7], [4.44, 1.43, 15.81], [2.76, -0.03, 15.99], [2.97, -0.0, 18.3], [4.41, 1.5, 17.89], [4.38, 4.55, 7.24], [2.83, 3.0, 6.87], [2.87, 3.02, 9.16], [4.42, 4.58, 9.41], [4.36, 4.57, 11.63], [2.8, 3.01, 11.42], [2.69, 3.12, 13.7], [4.55, 4.36, 13.7], [4.29, 4.59, 15.81], [2.85, 2.96, 15.95], [2.69, 3.07, 18.56], [4.29, 4.53, 17.96], [5.56, 2.28, 31.29], [1.21, 1.66, 31.59], [-0.03, 4.13, 29.5], [5.55, 2.27, 29.28], [5.55, 2.28, 27.22], [-0.03, 4.14, 27.22], [-0.03, 4.12, 25.27], [5.55, 2.28, 24.92], [5.54, 2.25, 22.73], [-0.04, 4.11, 22.97], [-0.0, 4.28, 20.92], [5.63, 2.32, 20.42], [0.59, 6.0, 31.29], [2.46, 5.38, 31.59], [1.21, 1.65, 29.5], [0.59, 5.99, 29.28], [0.59, 6.0, 27.22], [1.21, 1.66, 27.22], [1.19, 1.67, 25.28], [0.59, 6.0, 24.96], [0.58, 6.0, 22.82], [1.21, 1.66, 22.89], [1.28, 1.58, 20.91], [0.51, 6.04, 20.22], [3.07, 1.04, 31.29], [4.94, 0.42, 31.59], [3.69, 2.89, 29.5], [3.07, 1.03, 29.28], [3.07, 1.04, 27.22], [3.69, 2.9, 27.22], [3.7, 2.89, 25.26], [3.06, 1.02, 25.01], [3.07, 1.03, 22.88], [3.66, 2.91, 22.99], [3.77, 2.76, 20.95], [3.04, 1.05, 20.06], [4.32, 4.76, 31.29], [-0.03, 4.14, 31.59], [4.93, 0.41, 29.5], [4.31, 4.75, 29.28], [4.31, 4.76, 27.22], [4.93, 0.41, 27.22], [4.94, 0.43, 25.27], [4.32, 4.77, 25.07], [4.36, 4.74, 22.8], [4.93, 0.4, 22.97], [4.82, 0.44, 20.92], [4.27, 4.72, 20.88], [1.83, 3.52, 31.29], [3.7, 2.9, 31.59], [2.45, 5.37, 29.5], [1.83, 3.51, 29.28], [1.83, 3.52, 27.22], [2.45, 5.38, 27.22], [2.43, 5.35, 25.27], [1.83, 3.5, 24.95], [1.79, 3.55, 22.72], [2.47, 5.37, 22.97], [2.39, 5.44, 20.92], [1.88, 3.49, 20.49]], "largest_force_eV_per_A": 0.07}, "run_times": ["structure search with the learned potential PET-MAD and D3 (108 atoms): 189 s on 16 vCPUs (AMD EPYC).", "r²SCAN+rVV10 relaxation of a slab in our DFT code, 3 runs (48 to 108 atoms): 193 to 1,010 s each on 16 vCPUs (Intel Xeon).", "r²SCAN+rVV10 single point of a slab in our DFT code, 3 runs (48 to 108 atoms): 51 to 223 s each on 16 vCPUs (Intel Xeon)."]}